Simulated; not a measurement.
{"formula": "MgGa3", "space_group": "I4/mmm", "property": "barrier to an atom's migration", "of": {"atom": "Ga", "mechanism": "interstitial", "path": "the easiest"}, "method": {"name": "a search for hops in the learned potential PET-MAD, which gave no path to be calculated in r²SCAN", "program": "UPET 0.3.1 and ASE 3.30", "known_error": "For self-interstitials in our tests, plain r²SCAN was within 0.06 eV of the measured barrier in four pure metals, and 0.8 eV above it in platinum."}, "notes": ["Within one search, any second potential only recalculates the energies, with no atom moved, and its figures aren't given here."], "caution": "The crystal's structure or ground state is in some doubt; see the notes after the results.", "values": {"barrier_eV": null}, "structure": {"cell": {"a": 4.092, "c": 8.532}, "sites": [["Mg", "2a", 0, 0, 0], ["Ga", "2b", 0, 0, 0.5], ["Ga", "4d", 0, 0.5, 0.25]], "relaxed_in": "r²SCAN", "starting_structure": "a calculated one from the Alexandria database"}, "ground_state": {"method": "r²SCAN", "program": "dft", "energy_above_hull_meV_per_atom": 90, "magnetic_order": "none"}, "notes_on_the_results": {"notes": ["No barrier is given, since the perfect crystal is unstable in the learned potential PET-MAD: relaxed from small random shifts, its atoms end up to 1.4 Å from their sites, and its energy falls by 21 meV per atom, which is too far for the search to follow hops between those sites. That rests on structures that the potential relaxed and DFT didn't.", "The remaining notes are on the crystal's structure and ground state.", "Another structure of this formula, one from the Materials Project in space group Pm-3m, lies 11 meV per atom below the crystal."]}, "run_times": {"this_property": ["The learned potential PET-MAD, relaxations and nudged elastic bands for an interstitial's hops, unfinished (65 atoms): 49 s on 16 vCPUs (AMD EPYC)."]}}